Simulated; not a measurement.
{"formula": "KTaO3", "space_group": "Pm-3m", "property": "the electronic and static permittivities, Born charges and optical vibrations at Γ", "method": {"name": "a repeat of the dielectric response, starting from the crystal as relaxed in r²SCAN", "program": "VASP 6.6.1", "run_in": "r²SCAN", "the_first_calculation_was_run_in": "r²SCAN", "as_run": ["VASP calculated the response to a field from finite fields, and the vibrations at Γ from displacements in r²SCAN, for the crystal as our DFT code relaxed it."], "by_quantity": ["birefringence: r²SCAN, of the electrons alone, at long wavelengths; in size", "refractive index: r²SCAN, of the electrons alone, at long wavelengths"], "the_first_calculation_in_general": "Perturbation theory gives the electronic permittivity and, except in most magnets, the Born charges. Where it can't take the ground state's functional, another stands in. Harmonic vibrations give the ions' part. Against measurements, r²SCAN's electronic permittivity was typically 5% off (HSE06's 2%), at worst 31% high or 66% low, and the top frequency 3%. Across 120 crystals, r²SCAN's static permittivity was typically 4% off below 20, and 21% above. Our DFT code gives the electrons' response and force constants. A repeat uses VASP. Our own scripts take slopes where runs give only forces or Berry phases, impose symmetry and sum rules, find the modes, and apply Gonze and Lee's formulas.", "caveats": ["VASP's response to a field is on a fixed k-mesh, and unlike our DFT code's has no test of its own error."]}, "notes": ["VASP calculated the response to a field from finite fields, and the vibrations at Γ from displacements in r²SCAN, for the crystal as our DFT code relaxed it.", "VASP's response to a field is on a fixed k-mesh, and unlike our DFT code's has no test of its own error. We set its finite fields up to 2.5 times as strong as those from which VASP warns of tunnelling."], "values": {"electronic_permittivity": 4.9, "static_permittivity": 403.5, "refractive_index": 2.213, "birefringence": 0, "lowest_optical_vibration_at_Γ_in_cm⁻¹": 65, "highest_vibration_at_Γ_without_the_longitudinal_shift_in_cm⁻¹": 537, "highest_vibration_at_Γ_with_the_longitudinal_shift_in_cm⁻¹": 807}, "structure": {"cell": {"a": 3.99}, "sites": [["K", "1a", 0, 0, 0], ["Ta", "1b", 0.5, 0.5, 0.5], ["O", "3c", 0, 0.5, 0.5]], "relaxed_in": "r²SCAN", "starting_structure": "a measured one from the Crystallography Open Database"}, "notes_on_the_results": {"notes": ["Electronic permittivity ε∞, with the ions held: 4.90. Well below the gap and above the vibrations, the mean gives a refractive index of 2.213.", "Born charges in e, as means over directions: K +1.14, Ta +8.55, O −3.23 (principal values −6.40, −1.65 and −1.65).", "Static permittivity, with the ions free and the cell held: 404. VASP's static permittivity is only rough, since a small error in the forces would change it by more than a fifth, but it's compared all the same. Of the 399 that the ions add to the mean, 390 comes from the vibration at 65 cm⁻¹ (kinetic energy 69% O and 27% Ta). The polar vibrations' mean frequency, weighted by what each adds and taken over inverse squares, is 65 cm⁻¹.", "Optical vibrations at Γ, without the longitudinal shift, in cm⁻¹: 65* (×3), 189* (×3), 272 (×3), 537* (×3). Those marked * are infrared-active. The lowest one's kinetic energy is 69% O and 27% Ta, and the highest one's 100% O. With the field that a long polar wave brings, the highest frequency in any direction is 807 cm⁻¹, and that vibration's kinetic energy is 92% O."]}, "run_times": {"this_calculation": ["VASP, r²SCAN finite-field permittivity and Born charges with their ground state (5 atoms, 6×6×6 k-mesh): 23 min on 16 vCPUs (AMD EPYC).", "VASP, r²SCAN forces in one displaced cell for Γ phonons, 8 runs (5 atoms, 9×9×9 k-mesh): 29 to 71 s each on 16 vCPUs, summing to 6.3 min.", "Together these used 7.8 vCPU-hours."]}}